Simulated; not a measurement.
{"formula": "Ba4GeSiS8", "space_group": "Pmc2_1", "property": "band gap under pressure", "method": {"name": "r²SCAN+rVV10, from cells of slightly less and more volume with the shape and atoms relaxed, at 0 K", "program": "dft", "known_error": "In our tests of r²SCAN on nine mostly stiff crystals without moments, the gap's dE/d ln V was on average 1.0 eV from the measured one and its dE/dP 7 meV per GPa, though a soft crystal's error per GPa can be many times that."}, "notes": ["The remaining notes are on the crystal's structure and ground state.", "The gap in r²SCAN+rVV10 is typically 20 to 30% too narrow, by our tests."], "caution": "Some of these results are doubtful; see the notes after them.", "structure": {"cell": {"a": 6.797, "b": 12.151, "c": 8.944}, "sites": [["Ba", "2a", 0, 0.0796, 0], ["Ba", "2a", 0, 0.3285, 0.3545], ["Ba", "2b", 0.5, 0.1569, 0.6138], ["Ba", "2b", 0.5, 0.4207, 0.9607], ["Ge", "2a", 0, 0.3256, 0.7518], ["Si", "2b", 0.5, 0.1742, 0.2118], ["S", "2a", 0, 0.1539, 0.6685], ["S", "2a", 0, 0.3478, 0.9954], ["S", "2b", 0.5, 0.1542, 0.9765], ["S", "2b", 0.5, 0.3389, 0.2894], ["S", "4c", 0.2469, 0.1003, 0.3036], ["S", "4c", 0.2659, 0.3944, 0.6524]], "relaxed_in": "r²SCAN+rVV10", "starting_structure": "a calculated one from the Materials Project"}, "values": {"gap_slope_with_pressure_meV_per_GPa": -3.2, "gap_slope_with_log_volume_eV": 0.12, "least_direct_gap_slope_with_log_volume_eV": 0.17, "hydrostatic_bulk_modulus_GPa": 38.8}, "ground_state": {"method": "r²SCAN+rVV10", "program": "dft", "energy_above_hull_meV_per_atom": 10, "band_gap_eV": 2.93, "magnetic_order": "none"}, "notes_on_the_results": {"notes": ["With 2% less and more volume (steps of 0.02 in ln V), and the shape and atoms relaxed, the pressure changes by +0.83 and −0.73 GPa, which is a bulk modulus of 38.8 GPa. Each 1% of volume changes a by 0.29%, b by 0.57% and c by 0.15%.", "The r²SCAN+rVV10 gap changes by −4 meV when squeezed and by +1 meV when stretched, so dE/d ln V is 0.12 eV and dE/dP is −3.2 meV per GPa. The two sides differ, so that slope is rough.", "The least direct gap changes by −4 meV when squeezed and by +3 meV when stretched, so its dE/d ln V is 0.17 eV and its dE/dP is −4.4 meV per GPa.", "A slope of under 1 eV in the volume is within the method's error, so even its sign is unsure."]}, "run_times": {"this_property": ["r²SCAN+rVV10 relaxation in a fixed cell, 8 runs (28 atoms, 48 k-points): from 29 s (3 steps) to 59 s (7 steps) on 16 vCPUs (AMD EPYC), summing to 5.9 min.", "r²SCAN+rVV10 single point with band energies, 3 runs (28 atoms, 18 k-points): from 24 s (bands at 33 k-points) to 26 s (bands at 34 k-points) on 16 vCPUs (AMD EPYC), summing to 76 s.", "Together these used 1.9 vCPU-hours."]}}